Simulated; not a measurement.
{"formula": "La6CN2F3", "space_group": "C2/m", "property": "optical response and colour of a metal", "method": {"name": "r²SCAN", "program": "dft", "known_error": "In our tests on 21 metals, its reflectance near 633 nm missed the measured one by 4 percentage points in the median, but by 19 to 28 in copper, TiN and AuAl₂, and in an earlier test by 38 in VN."}, "notes": ["The spectrum is that of independent particles, without local fields or spin–orbit coupling. The free electrons' damping isn't calculated, but taken as 0.1 eV. The transitions between bands are smeared by 0.1 eV, and their lifetimes, which would smooth peaks and dips, are left out.", "A reflectance is a flat surface's at normal incidence, and the colour is that of its mirror reflection in daylight. They and ε are means over polarisations. The film is free-standing and has that mean ε, and the sunlight is AM1.5G. The sphere is far smaller than the wavelength, and a value for a range is a mean over photon energy. The dip is the lowest clear local minimum from 390 to 750 nm, and its place is only rough.", "r²SCAN misplaces the f levels of La, so the transitions from or to them are unreliable.", "The lowest plasmon is taken as the first energy at which ε₁ rises through zero with an ε₂ under 2, or under 5 if that zero is sharp. The strongest peak of energy loss can lie far higher. Over 8 eV ε₁ often grazes zero, so the plasmon can be many eV wide, and another zero could have counted. Its energy hasn't been tested against measurement."], "values": {"unscreened_plasma_energy_of_free_electrons_eV": 3.49, "least_unscreened_plasma_energy_over_polarisations_eV": 2.32, "polarisation_of_plasmon_and_onset": "in the direction in which the crystal conducts best", "lowest_plasmon_eV": 11.61, "interband_onset_eV": null, "reflectance_percent": {"450 nm": 15, "550 nm": 32, "633 nm": 49, "650 nm": 53}, "permittivity_at_633_nm": {"ε1": -2.9, "ε2": 4.1}, "dip_in_reflectance": {"wavelength_nm": 450, "reflectance_percent": 15}, "interband_ε2": {"0.5 eV": 44, "0.75 eV": 31, "1 eV": 23, "1.25 eV": 13, "1.5 eV": 6.3, "2 eV": 3.8, "3 eV": 3.2, "5 eV": 5.9}, "plasmonic_quality_−ε1/ε2_at_633_nm": 0.72, "colour_CIELAB": {"L*": 64, "a*": 12, "b*": 29, "C*": 31}, "sunlight_absorbed_by_an_opaque_piece_percent": 45, "daylight_through_a_10_nm_film_percent": 69, "width_of_hyperbolic_range_eV": 0.0, "absorption_of_a_small_sphere_in_water_um2_per_um3": {"400 to 700 nm": 33, "700 to 1350 nm": 11}, "mean_interband_ε2_from_800_to_2500_nm": 23}, "structure": {"cell": {"a": 16.539, "b": 3.719, "c": 7.591, "beta": 105.59}, "sites": [["La", "4i", 0.163, 0, 0.1003], ["La", "4i", 0.174, 0, 0.5683], ["La", "4i", 0.4919, 0, 0.7602], ["C", "2a", 0, 0, 0], ["N", "4i", 0.3315, 0, 0.6645], ["F", "2c", 0, 0, 0.5], ["F", "4i", 0.3399, 0, 0.173]], "relaxed_in": "r²SCAN", "starting_structure": "a calculated one from the Alexandria database"}, "ground_state": {"method": "r²SCAN", "program": "dft", "energy_above_hull_meV_per_atom": 44, "magnetic_order": "none"}, "notes_on_the_results": {"notes": ["The free electrons' plasma energy is 3.49 eV (4.0 at 49° from a, 3.9 along b and 2.3 at 34° from c). The plasmon is given for light polarised in the direction in which the crystal conducts best. That polarisation's ε₁ first rises through zero at 2.31 eV, but with an ε₂ of 3.1 that is too damped to count as a plasmon. With such a loss a zero counts only if its width is under a fifth of its energy, and this one's width is 0.95 eV. The lowest zero that is sharp, or has little loss, is the plasmon at 11.61 eV.", "Up to 8 eV, the mean ε₂ of the transitions between bands has local peaks of 6.4 at 4.0 eV and 6.7 at 5.3 eV. For light polarised in the direction in which the crystal conducts best, the ε₂ of the transitions between bands is already over 1 at 0.3 eV, the lowest energy that is looked at, so no onset is given. A clear window, in which it stays under 1 just above the plasmon, is looked for only where the plasmon lies under 5 eV.", "At 633 nm, depending on the polarisation, the reflectance runs from 47 to 51%, a contrast of 4 points.", "Between 0.5 and 5 eV, a small sphere of it in water absorbs with its most prominent peak at 1.98 eV, where its cross-section for each volume is 51 μm² per μm³ and ε is −2.6 + 3.6i for the polarisation that absorbs most. The sphere's plasmon needs ε₁ near −3.5 and a small ε₂.", "From 0.47 eV to 1.05 eV, ε₁ is negative for one polarisation and positive for another, and that is the widest of several such stretches. But to count as hyperbolic it has to be larger in size than ε₂ in both, and no such range is 0.05 eV wide. Within that stretch it comes nearest at 0.68 eV, where ε is −56 + 44i along b and 21 + 26i at 34° from c."]}, "run_times": {"this_property": ["r²SCAN single point with independent-particle optics (12 atoms, 288 k-points, 190 bands, k·p interpolation between the k-points): 64 s on 16 vCPUs (AMD EPYC)."]}}